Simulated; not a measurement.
{"formula": "VSb2O5", "space_group": "Pnma", "property": "phonon spectrum", "method": {"name": "harmonic phonons by finite displacements in r²SCAN+U", "program": "The DFT code for the forces and phonopy 4.13 for the interpolation, with our own scripts for the force constants and sums", "known_error": "In our tests of r²SCAN on magnetic insulators, mostly with a U, the highest optical frequency at Γ, without any longitudinal shift, was typically 1% from the measured one and at worst 35% (17 crystals), and the entropy, which lacks the spins' part, up to 22% too low (4)."}, "notes": ["The force constants are from frozen waves at 8 distinct wavevectors, on a superlattice that is at least 9 Å across.", "Its magnetic state has less symmetry than its space group, as has any distortion that comes with it, which can split modes, and where it makes two kinds of one named point, the softer is listed.", "The LO–TO splitting is from Born charges and ε∞ found by perturbation theory with PBEsol+U, on the crystal as relaxed in PBEsol+U, with a U of 2.4 eV on V, so the longitudinal modes and the highest frequency are less sure than the rest.", "The optical frequencies at Γ are without the shift of the longitudinal modes.", "The sums over the modes are given whether or not the crystal survives to each temperature, and leave out anharmonicity, thermal expansion and the spins' part.", "An instability between the calculated wavevectors could be missed, as could a weak one to a uniform strain.", "The Debye temperature is that of a Debye spectrum with the same mean frequency, and can lie far from the usual one, which rests on the sound waves.", "Wavevectors q are in the reciprocal axes of the conventional cell.", "The values leave out spin–orbit coupling.", "The remaining notes are on the crystal's structure and ground state.", "r²SCAN+U can choose the wrong magnetic order, or give one to a crystal that really has none.", "A U can give moments to a compound with one d electron that really has none, as it does the metal SrVO₃, and VO₂, whose ions really pair."], "caution": "Some of these results are doubtful; see the notes after them.", "structure": {"cell": {"a": 5.511, "b": 17.935, "c": 4.875}, "sites": [["V", "4c", 0.1723, 0.25, 0.1208], ["Sb", "8d", 0.1777, 0.5891, 0.9678], ["O", "4c", 0.1586, 0.25, 0.7936], ["O", "8d", 0.0763, 0.6787, 0.7426], ["O", "8d", 0.1342, 0.0439, 0.1604]], "relaxed_in": "r²SCAN+U (U = 1 eV on V)", "starting_structure": "a measured one from the Crystallography Open Database"}, "values": {"has_imaginary_modes": null, "highest_frequency_cm-1": 1034, "optical_frequencies_at_gamma_cm-1": [28, 29, 45, 51, 55, 58, 63, 66, 84, 88, 95, 102, 106, 111, 127, 127, 137, 139, 140, 141, 146, 151, 154, 158, 168, 172, 176, 178, 181, 185, 192, 193, 196, 217, 219, 229, 241, 243, 255, 256, 260, 265, 275, 286, 287, 315, 321, 336, 342, 348, 357, 360, 367, 387, 397, 419, 423, 429, 433, 444, 460, 461, 464, 472, 475, 483, 512, 521, 534, 535, 541, 542, 544, 549, 552, 585, 594, 594, 596, 610, 611, 654, 661, 671, 687, 691, 703, 703, 723, 986, 986, 1015, 1015], "highest_longitudinal_frequency_at_gamma_cm-1": 1019, "frequencies_at_zone_boundary_cm-1": {"q = (0, 1/2, 0)": [14, 14, 24, 24, 39, 39, 43, 43, 64, 64, 69, 69, 94, 94, 108, 108, 119, 119, 132, 132, 141, 141, 144, 144, 156, 156, 169, 169, 172, 172, 178, 178, 190, 190, 199, 199, 218, 218, 234, 234, 249, 249, 256, 256, 272, 272, 286, 286, 318, 318, 338, 338, 353, 353, 363, 363, 395, 395, 423, 423, 437, 437, 461, 461, 468, 468, 478, 478, 517, 517, 536, 536, 541, 541, 542, 542, 551, 551, 591, 591, 594, 594, 610, 610, 666, 666, 689, 689, 703, 703, 723, 723, 986, 986, 1015, 1015], "q = (0, 1/2, 1/2)": [31, 31, 51, 51, 54, 54, 63, 63, 68, 68, 90, 90, 99, 99, 110, 110, 133, 133, 133, 133, 139, 139, 149, 149, 152, 153, 167, 167, 174, 174, 178, 178, 180, 180, 182, 182, 184, 184, 211, 211, 248, 248, 260, 260, 278, 278, 289, 289, 316, 316, 341, 341, 350, 350, 377, 378, 390, 390, 424, 424, 431, 431, 438, 438, 465, 465, 474, 474, 487, 487, 519, 519, 534, 534, 539, 539, 567, 567, 575, 575, 596, 596, 619, 619, 633, 633, 666, 666, 705, 705, 709, 709, 1029, 1029, 1034, 1034], "q = (0, 0, 1/2)": [40, 40, 44, 44, 56, 56, 59, 59, 70, 70, 88, 88, 102, 102, 110, 110, 133, 133, 133, 133, 139, 139, 147, 147, 154, 154, 167, 167, 174, 174, 177, 177, 180, 180, 184, 184, 184, 184, 210, 210, 247, 247, 262, 262, 275, 275, 291, 291, 315, 315, 342, 342, 349, 349, 377, 377, 391, 391, 420, 420, 430, 430, 443, 443, 464, 464, 477, 477, 484, 484, 519, 519, 534, 534, 539, 539, 568, 568, 574, 574, 596, 596, 619, 619, 633, 633, 666, 666, 705, 705, 709, 709, 1029, 1029, 1034, 1034], "q = (1/2, 0, 1/2)": [46, 46, 48, 48, 65, 65, 68, 68, 78, 78, 82, 82, 102, 102, 108, 108, 125, 125, 132, 132, 133, 133, 137, 137, 168, 168, 170, 170, 171, 171, 171, 171, 226, 226, 229, 229, 234, 234, 234, 234, 241, 241, 242, 242, 270, 270, 272, 272, 296, 296, 302, 302, 384, 384, 390, 390, 392, 392, 397, 397, 425, 425, 429, 429, 465, 465, 474, 474, 495, 495, 505, 505, 558, 558, 566, 566, 569, 569, 577, 577, 615, 615, 630, 630, 648, 648, 667, 667, 678, 678, 686, 686, 1023, 1023, 1023, 1023], "q = (1/2, 1/2, 1/2)": [48, 48, 48, 48, 66, 66, 66, 66, 80, 80, 80, 80, 106, 106, 106, 106, 127, 127, 127, 127, 136, 136, 136, 136, 168, 168, 168, 168, 173, 173, 173, 173, 227, 227, 227, 227, 235, 235, 235, 235, 241, 241, 241, 241, 270, 270, 270, 270, 300, 300, 300, 300, 386, 386, 386, 386, 395, 395, 395, 395, 427, 427, 427, 427, 468, 468, 468, 468, 500, 500, 500, 500, 561, 561, 561, 561, 575, 575, 575, 575, 621, 621, 621, 621, 658, 658, 658, 658, 683, 683, 683, 683, 1023, 1023, 1023, 1023], "q = (1/2, 0, 0)": [58, 58, 63, 63, 66, 66, 68, 68, 87, 87, 95, 95, 102, 102, 115, 115, 127, 127, 135, 135, 141, 141, 147, 147, 159, 159, 169, 169, 169, 169, 172, 172, 223, 223, 228, 228, 230, 230, 236, 236, 237, 237, 247, 247, 270, 270, 276, 276, 301, 301, 309, 309, 382, 382, 392, 392, 394, 394, 402, 402, 415, 415, 423, 423, 462, 462, 473, 473, 495, 495, 506, 506, 554, 554, 568, 568, 573, 573, 583, 583, 648, 648, 652, 652, 671, 671, 679, 679, 682, 682, 692, 692, 1000, 1000, 1000, 1000], "q = (1/2, 1/2, 0)": [60, 60, 60, 60, 67, 67, 67, 67, 90, 90, 90, 90, 110, 110, 110, 110, 131, 131, 131, 131, 144, 144, 144, 144, 164, 164, 164, 164, 170, 170, 170, 170, 226, 226, 226, 226, 230, 230, 230, 230, 244, 244, 244, 244, 272, 272, 272, 272, 305, 305, 305, 305, 386, 386, 386, 386, 399, 399, 399, 399, 419, 419, 419, 419, 467, 467, 467, 467, 502, 502, 502, 502, 559, 559, 559, 559, 580, 580, 580, 580, 650, 650, 650, 650, 674, 674, 674, 674, 689, 689, 689, 689, 1000, 1000, 1000, 1000]}, "dispersion_cm-1": {"(ζ, 0, 0)": {"ζ = 0": [0, 0, 0, 28, 29, 45, 51, 55, 58, 63, 66, 88, 95, 96, 102, 106, 111, "…", 706, 723, 986, 986, 1015, 1015], "ζ = 1/4*": [31, 34, 38, 45, 56, 59, 65, 70, 75, 78, 80, 91, 105, 109, 111, "…", 698, 699, 990, 990, 1010, 1010], "ζ = 1/2": [58, 58, 63, 63, 66, 66, 68, 68, 87, 87, 95, 95, 102, 102, 115, 115, 127, 127, 135, 135, 141, 141, 147, 147, 159, 159, 169, 169, 169, 169, "…", 671, 671, 679, 679, 682, 682, 692, 692, 1000, 1000, 1000, 1000]}, "(0, ζ, 0)": {"ζ = 0": [0, 0, 0, 28, 29, 46, 51, 55, 58, 63, 66, 84, 88, 95, 102, 106, 111, "…", 703, 703, 711, 723, 986, 986, 1015, 1015], "ζ = 1/4*": [7, 12, 20, 21, 36, 37, 50, 56, 60, 61, 66, 77, 91, 95, 107, "…", 703, 716, 724, 986, 986, 1015, 1015], "ζ = 1/2": [14, 14, 24, 24, 39, 39, 43, 43, 64, 64, 69, 69, 94, 94, 108, 108, 119, 119, 132, 132, 141, 141, 144, 144, 156, 156, 169, 169, 172, 172, "…", 689, 689, 703, 703, 723, 723, 986, 986, 1015, 1015]}, "(0, 0, ζ)": {"ζ = 0": [0, 0, 0, 28, 29, 45, 51, 55, 59, 63, 66, 84, 88, 95, 102, 106, 111, "…", 703, 703, 723, 986, 1015, 1015, 1019], "ζ = 1/4*": [15, 26, 33, 39, 43, 53, 58, 60, 61, 68, 77, 89, 93, 106, 107, "…", 707, 1017, 1022, 1023, 1028], "ζ = 1/2": [40, 40, 44, 44, 56, 56, 59, 59, 70, 70, 88, 88, 102, 102, 110, 110, 133, 133, 133, 133, 139, 139, 147, 147, 154, 154, 167, 167, 174, 174, "…", 666, 666, 705, 705, 709, 709, 1029, 1029, 1034, 1034]}}, "density_of_states": {"bin_width_cm-1": 100, "percent_of_modes": [13, 23, 15, 9, 12, 11, 11, 1, 0, 0, 4]}, "mean_frequency_cm-1": 353, "mean_frequency_by_element_cm-1": {"V": 356, "Sb": 159, "O": 430}, "debye_temperature_of_the_mean_frequency_K": 676, "widest_gap_cm-1": 262, "branch_groups": [{"branches": 92, "range_cm-1": [0, 724], "kinetic_energy_percent": {"O": 62, "Sb": 26, "V": 12}}, {"branches": 4, "range_cm-1": [986, 1034], "kinetic_energy_percent": {"O": 75, "V": 25}}], "zero_point_energy_meV_per_atom": 65.6, "vibrational_free_energy_meV_per_atom": {"50 K": 65, "100 K": 63, "200 K": 51, "298 K": 31, "600 K": -64, "1000 K": -246}, "vibrational_entropy_J_per_K_mol_atoms": {"50 K": 2.6, "100 K": 7.1, "200 K": 15.5, "298 K": 22.4, "600 K": 37.3, "1000 K": 49.4}, "isochoric_heat_capacity_J_per_K_mol_atoms": {"50 K": 4.3, "100 K": 9.1, "200 K": 15.5, "298 K": 19.1, "600 K": 23.0, "1000 K": 24.2}, "isochoric_specific_heat_at_298_K_J_per_g_K": 0.408, "mean_on_site_force_constant_N_per_m": {"V": 571, "Sb": 295, "O": 224}, "rms_displacement_along_one_axis_at_298_K_Å": null, "rms_displacement_along_one_axis_at_0_K_Å": null, "rms_displacement_by_axis_at_298_K_Å": null}, "ground_state": {"method": "r²SCAN+U", "program": "dft", "energy_above_hull_meV_per_atom": 15, "magnetic_order": "antiferromagnetic"}, "notes_on_the_results": {"notes": ["No mode is imaginary at the wavevectors that were calculated. Between them the interpolation dips to 3i cm⁻¹ in a few modes, which is probably its own error.", "The zone's boundary is listed only where a wave doubles the cell. The softest mode there has 65% of its kinetic energy on Sb, 22% on O and 13% on V, and moves the atoms mostly along c.", "The displacements are unsettled and may be far off, and the sums at 50 to 200 K are less sure than the rest, since they rest on the longest waves, which the interpolation makes too soft.", "A mode at Γ or on the zone's boundary is too soft, beside the calculation's noise, to be sure of its frequency or that it's real.", "The forces are those of its calculated antiferromagnetic order at 0 K.", "The dispersion's lines are in the reciprocal axes of the conventional cell, and run from Γ up to the wave that doubles the primitive cell. A point with * is interpolated, which is least sure for the lowest branches, and can make a real mode imaginary. At ζ = 0 the longitudinal modes have their shift for that direction. On a superlattice under 10 Å across, a low mode with * can be off by half or more, as one was in our test of HfVGe. The moments make some equivalent directions unlike. Each line is only one of those, and its indices don't say which. Here the interpolation may well make the lowest modes too soft. Only the lowest and the highest modes are listed, and … stands for the rest."]}, "run_times": {"this_property": ["r²SCAN+U single point, 214 runs (spin-polarised): from 60 s (64 atoms, 48 k-points) to 16 min (128 atoms, 24 k-points) on 16 vCPUs, summing to 20 h.", "r²SCAN+U single point, 5 runs (128 atoms, 24 k-points, spin-polarised): 4.5 to 5.1 min each on 32 vCPUs (AMD EPYC), summing to 24 min.", "PBEsol+U single point, 3 runs (64 atoms, spin-polarised): from 16 s (12 k-points) to 54 s (48 k-points) on 16 vCPUs (AMD EPYC), summing to 89 s.", "PBEsol+U search for the lowest filling of the orbitals (64 atoms, 9 k-points, spin-polarised, light settings): 15 s on 16 vCPUs (AMD EPYC).", "PBEsol+U relaxation (64 atoms, 12 k-points, spin-polarised, 10 steps): 48 s on 16 vCPUs (AMD EPYC).", "PBEsol+U single point with band energies, 2 runs (64 atoms, 48 k-points, spin-polarised): 73 s (bands at 30 k-points) and 1.7 min (bands at 35 k-points) on 16 vCPUs (AMD EPYC).", "PBEsol+U DFPT permittivity and Born charges with their ground state (64 atoms, 18 k-points, further k-points of its own for the field's response, spin-polarised): 3.5 min on 16 vCPUs (AMD EPYC).", "phonopy, phonon spectrum and thermal properties from given force constants (32 atoms): 11 s on 4 vCPUs (AMD EPYC).", "phonopy, phonon density of states from given force constants (32 atoms): 4 s on 4 vCPUs (AMD EPYC).", "phonopy, phonon dispersion from given force constants (32 atoms): 2 s on 4 vCPUs (AMD EPYC).", "Together these used 331 vCPU-hours."]}}